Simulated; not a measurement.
{"formula": "GdPd2Ge", "space_group": "Pnma", "property": "Bader charges", "method": {"name": "r²SCAN, with Bader's analysis of the density", "program": "our DFT code", "known_error": "In our tests on over 100 crystals, our DFT code's and VASP's mean charges of an element differed by 0.01 e in the median, and by about 0.3 e at most, in perchlorates, where our DFT code's match a calculation with all the electrons."}, "notes": ["A Bader charge is not an oxidation state: in a salt it's usually smaller, and in an alloy it also counts how the atoms share the space.", "Our own script averages the atoms' charges, and gives any maximum of the density on a bond between two like atoms of a non-metal or metalloid to those atoms.", "Electrons between the atoms, as in an electride, count as an atom's unless the density has a maximum there.", "The remaining notes are on the crystal's structure and ground state.", "r²SCAN can choose the wrong magnetic order in a metal."], "caution": "The crystal's structure or ground state is in some doubt; see the notes after the results.", "values": {"mean_charges_e": {"Gd": 1.63, "Pd": -0.73, "Ge": -0.16}, "mean_basin_volumes_Å3": {"Gd": 17.2, "Pd": 20.1, "Ge": 16.6}}, "structure": {"cell": {"a": 7.49, "b": 7.039, "c": 5.616}, "sites": [["Gd", "4c", 0.032, 0.25, 0.1479], ["Pd", "8d", 0.1791, 0.0517, 0.5885], ["Ge", "4c", 0.3791, 0.25, 0.8514]], "relaxed_in": "r²SCAN", "starting_structure": "a calculated one from the Open Quantum Materials Database"}, "ground_state": {"method": "r²SCAN", "program": "our DFT code", "energy_above_hull_meV_per_atom": 0, "magnetic_order": "ferromagnetic", "kind_of_order_is_decided_in_this_method": false}, "notes_on_the_results": {"notes": ["The remaining notes are on the crystal's structure and ground state.", "The magnetic order is undecided, since the lowest states are too close to rank with confidence."]}, "run_times": {"this_property": ["Our DFT code, r²SCAN single point with Bader charges (16 atoms, 360 k-points, spin-polarised): 2.5 min on 16 vCPUs (AMD EPYC)."]}}